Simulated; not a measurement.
{"formula": "SrZn4Si2", "space_group": "Cmmm", "property": "relaxed structure and formation energy", "method": {"name": "r²SCAN", "program": "dft", "known_error": "On alloys and other crystals with few anions or none in our tests, it missed measured formation enthalpies by 0.05 eV per atom and volumes by 1.5% on average. Its competing phases and elements may have used any of our builds. Put on one zero, their energies agreed within 0.13 meV per atom in nine of ten, but about one magnetic run in fifty ended in another state."}, "notes": ["A learned potential took the relaxation's first steps, and DFT finished it. No distortion of lower symmetry was looked for, except any that an order of spins or orbitals brings, so the crystal may be unstable against one.", "The hull is built from a list of measured and predicted phases of these elements, in the same method. Most of those were relaxed by a learned potential and then loosely by DFT, which in a few left the potential's cell as it was.", "The states at the Fermi level are averaged over about 0.1 eV.", "A label such as Zn1 counts that element's sites, in the structure's order.", "The formation energy is relative to fcc Sr (ferromagnetic in r²SCAN, unlike the real metal; the moments lower that metal by about 8 meV per Sr atom), hcp Zn and diamond Si.", "Our list of phases has no other structure of this formula, so none was compared."], "values": {"formation_energy_eV_per_atom": -0.2, "energy_above_hull_meV_per_atom": 90, "cohesive_energy_eV_per_atom": 2.63, "band_gap_eV": 0.0, "states_at_fermi_level_per_eV_per_atom": 0.22, "unenhanced_sommerfeld_coefficient_mJ_per_K2_per_mol_of_atoms": 0.52, "density_g_per_cm3": 5.44, "volume_Å3_per_atom": 17.67, "magnetic_order": "none", "dimensions_of_bonding": 3, "is_polar": false, "nearest_neighbours_Å": {"Zn–Si": 2.49, "Sr–Si": 3.2}, "neighbours": {"Sr": "8 Si at 3.20 Å and 8 Zn (4 at 3.35 and 4 at 3.44 Å)", "Zn1": "2 Si at 2.55 Å, 8 Zn (2 at 2.68, 2 at 2.74 and 4 at 2.94 Å) and 2 Sr at 3.44 Å", "Zn2": "2 Si at 2.49 Å, 8 Zn (2 at 2.74, 2 at 2.82 and 4 at 2.94 Å) and 2 Sr at 3.35 Å [1 more Si at 3.26 Å]", "Si": "4 Zn (2 at 2.49 and 2 at 2.55 Å), 1 Si at 2.52 Å and 4 Sr at 3.20 Å"}, "lowest_mixture_of_other_formulas": [{"formula": "SrZn2Si2", "space_group": "I4/mmm", "share_of_atoms": 0.581, "formation_energy_eV_per_atom": -0.361, "structure_is_by_analogy": true}, {"formula": "Sr4Zn51", "space_group": "R-3", "share_of_atoms": 0.365, "formation_energy_eV_per_atom": -0.219, "structure_is_from": "the Materials Project"}, {"formula": "Si", "share_of_atoms": 0.053}], "energy_above_that_mixture_meV_per_atom": 90}, "structure": {"cell": {"a": 4.171, "b": 14.288, "c": 4.15}, "sites": [["Sr", "2a", 0, 0, 0], ["Zn", "4i", 0, 0.3089, 0], ["Zn", "4j", 0, 0.1837, 0.5], ["Si", "4j", 0, 0.412, 0.5]], "relaxed_in": "r²SCAN", "before_relaxation": {"source": "a calculated one from the Alexandria database", "space_group": "Cmmm", "cell": {"a": 4.231, "b": 14.43, "c": 4.167}, "sites": [["Sr", "2a", 0, 0, 0], ["Zn", "4i", 0, 0.3089, 0], ["Zn", "4j", 0, 0.1825, 0.5], ["Si", "4j", 0, 0.4135, 0.5]]}}, "notes_on_the_results": {"notes": ["No lower state came from starting with parallel spins."]}, "run_times": {"relaxation_and_ground_state": ["The learned potential PET-MAD, first guess at the structure, which DFT may not use (7 atoms): 18 s on 4 vCPUs (AMD EPYC).", "r²SCAN single point, 5 runs (7 atoms): from 5 s (280 k-points, light settings) to 10 s (280 k-points, spin-polarised, light settings) on 4 vCPUs (AMD EPYC), summing to 40 s.", "r²SCAN relaxation, 2 runs (7 atoms): 6 s (720 k-points, 4 steps) and 7 s (336 k-points, 6 steps) on 16 vCPUs (AMD EPYC).", "r²SCAN single point with band energies (7 atoms, 400 k-points, bands at 302 k-points): 5 s on 16 vCPUs (AMD EPYC).", "Together these used 8.7 vCPU-minutes."]}}